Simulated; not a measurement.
{"formula": "K3Ag2CrF9", "space_group": "P-3m1", "property": "plasma frequency and Fermi velocity", "method": {"name": "r²SCAN+U (U = 1 eV on Cr)", "program": "The DFT code and BoltzTraP2 26.3.1", "known_error": "In our tests on 28 metals, its plasma frequencies missed the measured ones by 13% in the median and were mostly too high, most of all in the magnets Fe and FeSn, at 1.7 and 2.6 times the measured."}, "notes": ["BoltzTraP2 interpolated the bands from 238 irreducible k-points. The sums over the Fermi surface are at 300 K, without spin–orbit coupling. The plasma frequency is Drude's, unscreened. All electrons are taken to have one mean free path λ, which isn't calculated. Correlations that make electrons heavier are left out.", "These figures depend on the U, and this method can leave a real Mott insulator metallic.", "These are the figures of the magnetic order that is given, and can change much with that order.", "The remaining notes are on the crystal's structure and ground state.", "r²SCAN+U can choose the wrong magnetic order, or give one to a crystal that really has none."], "caution": "The crystal's structure or ground state is in some doubt; see the notes after the results.", "values": {"plasma_frequency_eV": 0.61, "rms_fermi_velocity_1e5_m_per_s": 1.08, "resistivity_times_mean_free_path_1e-16_ohm_m2": 168, "lowest_plasma_frequency_eV": 0.41, "highest_plasma_frequency_eV": 0.68, "resistivity_times_mean_free_path_along_best_axis_1e-16_ohm_m2": 141, "resistivity_times_mean_free_path_along_worst_axis_1e-16_ohm_m2": 270, "spin_polarisation_of_current_percent": -100}, "structure": {"cell": {"a": 6.057, "c": 7.396}, "sites": [["K", "1a", 0, 0, 0], ["K", "2d", "1/3", "2/3", 0.302], ["Ag", "2d", "1/3", "2/3", 0.8185], ["Cr", "1b", 0, 0, 0.5], ["F", "3e", 0.5, 0, 0], ["F", "6i", 0.1487, 0.8513, 0.6494]], "relaxed_in": "r²SCAN+U (U = 1 eV on Cr)", "starting_structure": "a calculated one from the Alexandria database"}, "ground_state": {"method": "r²SCAN+U", "program": "dft", "energy_above_hull_meV_per_atom": 22, "magnetic_order": "ferromagnetic"}, "notes_on_the_results": {"notes": ["The plasma frequency is 0.68 eV in the ab plane and 0.41 along c, with a root mean square of 0.61.", "The resistivity times λ is 141 × 10⁻¹⁶ Ω m² in the ab plane and 270 along c, with a harmonic mean of 168.", "The mean plasma frequency is 0.00 eV for the majority spin and 0.61 eV for the minority spin, which add in squares. In these sums the two spins have 0.00 and 0.19 states per eV and atom. With one relaxation time, the current's spin polarisation is 100%, in favour of the minority spin.", "The remaining notes are on the crystal's structure and ground state.", "The Cr ions lie on a symmetry axis and, by a rough count from the net moment, may have their d level partly filled. Uniform strains that split it led to no clearly lower state, but no run started from a Jahn–Teller distortion that alternates from ion to ion. So r²SCAN+U could have missed a gap that needs such a distortion, or an order of the orbitals or charges.", "The ground state's Fermi level lies about 0.2 eV below a gap of about 2.7 eV, with 1 hole between them for every 15 atoms.", "The crystal comes out as a metal with its U, which suits insulators: a U favours moments, and an order of charges or orbitals that would open a gap can be missed."]}, "run_times": {"this_property": ["r²SCAN+U single point with band energies, 5 runs (15 atoms, 486 k-points, spin-polarised): from 11 s (bands at 55 k-points) to 85 s (bands at 320 k-points) on 16 vCPUs, summing to 3.6 min.", "BoltzTraP2, band interpolation and Boltzmann transport, 3 runs (15 atoms, 4 bands): from 3 s (55 irreducible k-points) to 3 s (238 irreducible k-points) on 4 vCPUs (AMD EPYC), summing to 9 s.", "Together these used 59 vCPU-minutes."]}}